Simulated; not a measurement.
{"formula": "BaSi6ON8", "space_group": "Imm2", "property": "refractive index and optical absorption", "method": {"name": "r²SCAN by independent particles, moved to HSE06's gap, without excitons, local fields, phonons or spin–orbit coupling", "program": "dft", "known_error": "In our tests on 54 crystals with direct gaps over 1.2 eV, it missed the refractive index measured below the gap by 3% on average, while Abbe numbers were about a quarter too high, and absorption near the edge was often only half the measured."}, "notes": ["Coordinates of k are in the reciprocal axes of the conventional cell.", "The remaining notes are on the crystal's structure and ground state.", "The gap in r²SCAN is typically 20 to 30% too narrow, by our tests."], "structure": {"cell": {"a": 8.121, "b": 9.716, "c": 4.841}, "sites": [["Ba", "2a", 0, 0, 0], ["Si", "4d", 0, 0.3389, 0.4616], ["Si", "8e", 0.1959, 0.3406, 0.9653], ["O", "2b", 0, 0.5, 0.3791], ["N", "4c", 0.2281, 0, 0.4358], ["N", "4d", 0, 0.3121, 0.8112], ["N", "8e", 0.1747, 0.2776, 0.3038]], "relaxed_in": "r²SCAN", "starting_structure": "a calculated one from the Materials Project"}, "values": {"refractive_index_at_long_wavelengths": 1.95, "electronic_permittivity": 3.79, "refractive_index_at_589_nm": 1.98, "refractive_index_at_589_nm_by_polarisation": {"along a": 1.97, "along b": 1.98, "along c": 1.98}, "birefringence_at_long_wavelengths": 0.012, "birefringence_at_589_nm": 0.012, "abbe_number": 46, "onset_of_direct_absorption_at_1_per_μm_eV": 5.91, "onset_above_band_gap_eV": 0.29, "onset_of_direct_absorption_at_10_per_μm_eV": 6.12, "direct_absorption_at_589_nm_per_μm": 0, "efficiency_of_an_ideal_solar_cell_0.5_μm_thick_by_direct_absorption_percent": 0.0}, "ground_state": {"method": "r²SCAN", "program": "dft", "energy_above_hull_meV_per_atom": 0, "magnetic_order": "none"}, "notes_on_the_results": {"notes": ["Every transition is moved up by 0.82 eV, which makes the least direct gap 5.72 eV, as in HSE06. The band gap in HSE06 is 5.62 eV, and without phonons nothing is absorbed between the two.", "The transition across r²SCAN's least direct gap, at the zone-boundary point k = (0.5, 0, 0.5), is weak: its Kane energy 2|p|²/m is 0.18 eV, as a mean over polarisations (0.00 along a, 0.55 along b and 0.00 along c). The first transition at that point whose mean Kane energy is 1 eV or more lies 0.35 eV higher.", "Some polarisation reaches 1 per μm at 5.77 eV, and at 6.15 eV all of them do, a spread of 0.39 eV. By axis, it is first reached at 5.93 eV along a, 5.77 eV along b and 6.15 eV along c.", "Up to 13 eV, the mean ε₂, smoothed, has peaks of 4.7 at 8.3 eV and 5.2 at 11.6 eV.", "The onsets share the error of HSE06's gap. In our tests on crystals other than halides to which it gave 4 to 6 eV, HSE06 missed 14 measured band gaps by 0.4 eV on average, nearly always too narrow, and 28 edges of absorption by as much, either way."]}, "run_times": {"this_property": ["HSE06 single point with band energies (16 atoms, 32 k-points, bands at 3 k-points): 47 s on 16 vCPUs (AMD EPYC).", "r²SCAN single point with independent-particle optics, 2 runs (16 atoms, 96 k-points): 21 s (1 k-point for the optics, 34 empty bands) and 10 min (49 empty bands) on 4 vCPUs (AMD EPYC).", "Together these used 54 vCPU-minutes."]}}